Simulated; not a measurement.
{"formula": "MgFe4Ge6", "space_group": "I-42m", "property": "plasma frequency and Fermi velocity", "method": {"name": "r²SCAN", "program": "The DFT code and BoltzTraP2 26.3.1", "known_error": "In our tests on 28 metals, its plasma frequencies missed the measured ones by 13% in the median and were mostly too high, most of all in the magnets Fe and FeSn, at 1.7 and 2.6 times the measured."}, "notes": ["BoltzTraP2 interpolated the bands from 288 irreducible k-points. The sums over the Fermi surface are at 300 K, without spin–orbit coupling, averaged over magnetic domains. The plasma frequency is Drude's, unscreened. All electrons are taken to have one mean free path λ, which isn't calculated. Correlations that make electrons heavier are left out.", "These are the figures of the magnetic order that is given, and can change much with that order.", "The remaining notes are on the crystal's structure and ground state.", "r²SCAN puts the magnetic metals Cr, Fe and Co too low in energy beside many of their compounds, so one that has been made can seem unstable, most of all where that element is among its competing phases.", "r²SCAN can give a metal moments that are too large, or that the real one lacks, and can choose the wrong order."], "caution": "Some of these results are doubtful; see the notes after them.", "values": {"plasma_frequency_eV": 0.39, "rms_fermi_velocity_1e5_m_per_s": 1.1, "resistivity_times_mean_free_path_1e-16_ohm_m2": 389, "lowest_plasma_frequency_eV": 0.38, "highest_plasma_frequency_eV": 0.41, "resistivity_times_mean_free_path_along_best_axis_1e-16_ohm_m2": 382, "resistivity_times_mean_free_path_along_worst_axis_1e-16_ohm_m2": 393}, "structure": {"cell": {"a": 6.137, "c": 8.912}, "sites": [["Mg", "2a", 0, 0, 0], ["Fe", "8i", 0.1659, 0.1659, 0.4198], ["Ge", "4c", 0, 0.5, 0], ["Ge", "8i", 0.1755, 0.1755, 0.7107]], "relaxed_in": "r²SCAN", "starting_structure": "a guess, made by putting other elements into another crystal's structure, and relaxing or resizing it with learned potentials"}, "ground_state": {"method": "r²SCAN", "program": "dft", "energy_above_hull_meV_per_atom": 138, "magnetic_order": "antiferromagnetic"}, "notes_on_the_results": {"notes": ["The plasma frequency is 0.38 eV in the ab plane and 0.41 along c, with a root mean square of 0.39. On their own k-mesh, these sums have 0.073 states per eV and atom at the Fermi level.", "The resistivity times λ is 393 × 10⁻¹⁶ Ω m² in the ab plane and 382 along c, with a harmonic mean of 389.", "In this method it has few carriers, whose number rests on a slight overlap of the bands, so these figures are only rough.", "The remaining notes are on the crystal's structure and ground state.", "In its magnetic order, a distortion strains the crystal by up to 0.4% and shifts atoms by up to 0.02 Å, which is averaged out in the structure that is given."]}, "run_times": {"this_property": ["r²SCAN single point with band energies, 5 runs (22 atoms, 256 k-points, spin-polarised): from 79 s (bands at 123 k-points) to 4.5 min (bands at 320 k-points) on 16 vCPUs, summing to 13 min.", "BoltzTraP2, band interpolation and Boltzmann transport, 3 runs (22 atoms, 12 bands): from 3 s (123 irreducible k-points) to 5 s (288 irreducible k-points) on 4 vCPUs (AMD EPYC), summing to 12 s.", "Together these used 3.5 vCPU-hours."]}}